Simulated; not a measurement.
{"formula": "La3PtIn", "space_group": "P2_1/m", "property": "electric field gradients and quadrupole couplings", "method": {"name": "r²SCAN", "program": "dft", "known_error": "These runs use the DFT code's usual PAW data, as the ground state did."}, "notes": ["The gradients are for atoms at rest. Vzz is the tensor's principal value of largest size. A coupling is the size of eQVzz/h, for the isotope's tabulated quadrupole moment Q (Stone, IAEA, INDC(NDS)-0833, 2021). A site's number counts its element's sites in the structure's order.", "Spin–orbit coupling is left out, which can move the gradients at and beside Pt and In. In our tests it moved some heavy elements' by next to nothing, and Bi's in Bi₂Se₃ by over half.", "At La1, La2, La3 and In, a coarser mesh of k-points may change the gradient by up to a quarter, or by 0.04 × 10²¹ V/m² where it is small.", "We haven't compared a gradient at Pt with measurement, so the known error doesn't cover it.", "The gradients are those of the magnetic state, whose order, uneven filling of the orbitals or slight distortion can give a site a gradient or an asymmetry that the structure's symmetry forbids. Where it makes a site's atoms differ, the largest is given. An NQR line leaves out the hyperfine field of that order, which would split it."], "caution": "Some of these results are doubtful; see the notes after them.", "structure": {"cell": {"a": 7.382, "b": 4.485, "c": 9.533, "beta": 102.37}, "sites": [["La", "2e", 0.032, 0.25, 0.173], ["La", "2e", 0.5501, 0.25, 0.163], ["La", "2e", 0.6536, 0.25, 0.5862], ["Pt", "2e", 0.7253, 0.25, 0.9097], ["In", "2e", 0.1233, 0.25, 0.5856]], "relaxed_in": "r²SCAN", "starting_structure": "a calculated one from the Alexandria database"}, "values": {"sites": {"La1": {"Vzz_1e21_V_per_m2": 9.49, "asymmetry": 0.38, "isotope": "139La", "quadrupole_coupling_size_MHz": 47.3, "highest_NQR_line_MHz": 9.98}, "La2": {"Vzz_1e21_V_per_m2": -5.01, "asymmetry": 0.47, "isotope": "139La", "quadrupole_coupling_size_MHz": 25.0, "highest_NQR_line_MHz": 5.23}, "La3": {"Vzz_1e21_V_per_m2": -12.4, "asymmetry": 0.81, "isotope": "139La", "quadrupole_coupling_size_MHz": 61.5, "highest_NQR_line_MHz": 12.3}, "Pt": {"Vzz_1e21_V_per_m2": 7.21, "asymmetry": 0.16, "Vzz_axis": "at 73° to its shortest bond (to La)"}, "In": {"Vzz_1e21_V_per_m2": -9.71, "asymmetry": 0.3, "isotope": "115In", "quadrupole_coupling_size_MHz": 181, "highest_NQR_line_MHz": 30.0}}}, "ground_state": {"method": "r²SCAN", "program": "dft", "energy_above_hull_meV_per_atom": 100, "magnetic_order": "ferromagnetic", "kind_of_order_is_decided_in_this_method": false}, "notes_on_the_results": {"notes": ["By Löwdin's projections in the DFT code, Pt's d orbitals hold 8.93 electrons, and dxy + dx²−y² − (dxz + dyz)/2 − dz² is −0.01, with z along the axis of Vzz. These counts move charge from anions to cations, so they compare only between sites with like neighbours, and to about 0.03 electron. A positive imbalance makes Vzz more positive, but uneven p orbitals, which aren't counted, often outweigh it.", "The gradient at Pt is what is left of large parts that cancel.", "Where the asymmetry is near 1, Vzz's sign and axis say little.", "The remaining notes are on the crystal's structure and ground state.", "The magnetic order is undecided, since the lowest states are too close to rank with confidence. DFT often gives a metal weak moments that the real one lacks, so this one's may not be real."]}, "run_times": {"this_property": ["r²SCAN single point with electric field gradients (10 atoms, 1,260 k-points, spin-polarised): 8.9 min on 16 vCPUs (Intel Xeon).", "r²SCAN single point with electric field gradients on a coarser k-mesh as a check (10 atoms, 600 k-points, spin-polarised): 4.5 min on 16 vCPUs (Intel Xeon).", "r²SCAN single point (10 atoms, 280 k-points, spin-polarised): 2.0 min on 16 vCPUs (Intel Xeon).", "Together these used 4.1 vCPU-hours."]}}